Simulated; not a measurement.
{"formula": "Ni3IrSb8", "space_group": "P2/m", "property": "relaxed structure and formation energy", "method": {"name": "r²SCAN", "program": "dft", "known_error": "On compounds other than oxides and halides in our tests, it missed measured formation enthalpies by 0.06 eV per atom and volumes by 1.6% on average. Its competing phases and elements may have used any of our builds. Put on one zero, their energies agreed within 0.13 meV per atom in nine of ten, but about one magnetic run in fifty ended in another state."}, "notes": ["A learned potential took the relaxation's first steps, and DFT finished it. No distortion of lower symmetry was looked for, except any that an order of spins or orbitals brings, so the crystal may be unstable against one.", "The values with spin–orbit coupling rest on a further run, with no atom moved. All the others leave it out.", "The hull is built from a list of measured and predicted phases of these elements, in the same method. Most of those were relaxed by a learned potential and then loosely by DFT, which in a few left the potential's cell as it was.", "In our tests the cohesive energies of 22 transition metals missed by 0.4 eV per atom on average, and a compound carries its elements' errors in proportion.", "The states at the Fermi level are averaged over about 0.1 eV.", "A label such as Ni1 counts that element's sites, in the structure's order.", "The formation energy is relative to ferromagnetic fcc Ni, fcc Ir and rhombohedral Sb.", "Our list of phases has no other structure of this formula, so none was compared."], "values": {"formation_energy_eV_per_atom": -0.244, "energy_above_hull_meV_per_atom": 29, "cohesive_energy_eV_per_atom": 3.7, "band_gap_eV": 0.0, "states_at_fermi_level_per_eV_per_atom": 0.35, "unenhanced_sommerfeld_coefficient_mJ_per_K2_per_mol_of_atoms": 0.82, "density_g_per_cm3": 8.61, "volume_Å3_per_atom": 21.58, "magnetic_order": "none", "formation_energy_with_spin_orbit_eV_per_atom": -0.241, "band_gap_with_spin_orbit_eV": 0.0, "states_at_fermi_level_with_spin_orbit_per_eV_per_atom": 0.34, "dimensions_of_bonding": 3, "is_polar": false, "nearest_neighbours_Å": {"Ni–Sb": 2.54, "Ir–Sb": 2.63}, "neighbours": {"Ni1 and Ni2": "6 Sb at 2.54 to 2.59 Å [octahedron, angles 83 to 97°]", "Ir": "6 Sb (2 at 2.63 and 4 at 2.64 Å) [octahedron, angles 86 to 94°]", "Sb1 and Sb3": "3 Ni at 2.54 to 2.59 Å and 1 Sb at 2.88 Å", "Sb2": "2 Ni at 2.58 Å, 1 Ir at 2.63 Å and 1 Sb at 2.88 Å", "Sb4": "1 Ni at 2.55 Å, 2 Ir at 2.64 Å and 1 Sb at 2.85 Å"}, "shortest_distances_of_other_pairs_Å": {"Ni–Ni": 3.87, "Ir–Ir": 3.87}, "lowest_mixture_of_other_formulas": [{"formula": "NiSb2", "space_group": "Pnnm", "share_of_atoms": 0.5, "formation_energy_eV_per_atom": -0.193, "structure_is_from": "the Materials Project"}, {"formula": "IrSb3", "space_group": "Im-3", "share_of_atoms": 0.333, "formation_energy_eV_per_atom": -0.403, "structure_is_from": "the Materials Project"}, {"formula": "NiSb", "space_group": "P6_3/mmc", "share_of_atoms": 0.167, "formation_energy_eV_per_atom": -0.255, "structure_is_from": "the Materials Project"}], "energy_above_that_mixture_meV_per_atom": 29}, "structure": {"cell": {"a": 5.267, "b": 3.866, "c": 12.719, "beta": 90.06}, "sites": [["Ni", "1a", 0, 0, 0], ["Ni", "2n", 0.4993, 0.5, 0.2465], ["Ir", "1c", 0, 0, 0.5], ["Sb", "2m", 0.2177, 0, 0.8211], ["Sb", "2m", 0.22, 0, 0.3148], ["Sb", "2n", 0.2821, 0.5, 0.0682], ["Sb", "2n", 0.2931, 0.5, 0.5724]], "relaxed_in": "r²SCAN", "before_relaxation": {"source": "a calculated one, made by putting other elements into a structure from the Materials Project or the Crystallography Open Database and relaxing it with the learned potential PET-OMat", "space_group": "P2/m", "cell": {"a": 5.381, "b": 3.801, "c": 12.863, "beta": 90.06}, "sites": [["Ni", "1a", 0, 0, 0], ["Ni", "2n", 0.4997, 0.5, 0.2462], ["Ir", "1c", 0, 0, 0.5], ["Sb", "2m", 0.2155, 0, 0.8219], ["Sb", "2m", 0.2175, 0, 0.3155], ["Sb", "2n", 0.2844, 0.5, 0.069], ["Sb", "2n", 0.2982, 0.5, 0.5735]]}}, "notes_on_the_results": {"notes": ["No lower state came from starting with parallel or opposed spins."]}, "run_times": {"relaxation_and_ground_state": ["The learned potential PET-OMat, first guess at the structure, which DFT may not use (12 atoms): 14 s on 4 vCPUs (Intel Xeon).", "r²SCAN single point, 3 runs (12 atoms): from 7 s (40 k-points, spin-polarised) to 25 s (336 k-points) on 16 vCPUs (AMD EPYC), summing to 46 s.", "r²SCAN single point, 9 runs (light settings): from 17 s (12 atoms, 120 k-points) to 2.2 min (24 atoms, 72 k-points, spin-polarised) on 4 vCPUs, summing to 9.5 min.", "r²SCAN relaxation (12 atoms, 140 k-points, 8 steps): 39 s on 4 vCPUs (AMD EPYC).", "r²SCAN relaxation (12 atoms, 336 k-points, 6 steps): 4 s on one H100 GPU.", "r²SCAN single point with band energies (12 atoms, 168 k-points, bands at 257 k-points): 54 s on 4 vCPUs (Intel Xeon 6975P-C).", "r²SCAN single point with density of states (12 atoms, 72 k-points, 576-point k-mesh for the density of states): 24 s on 4 vCPUs (AMD EPYC 9R45).", "r²SCAN+SOC single point with density of states (12 atoms, 72 k-points, 576-point k-mesh for the density of states): 55 s on 16 vCPUs (AMD EPYC).", "Together these used 74 vCPU-minutes and 4 s of an H100."]}}